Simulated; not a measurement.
{"formula": "SrBi2IrO6", "space_group": "P2_1/c", "property": "magnetic ordering temperature, exchange couplings and magnons", "method": {"name": "r²SCAN fit to collinear orders' energies, with a classical Monte Carlo", "program": "The DFT code and UppASD 6.0.2", "known_error": "On insulators in our tests, it came within a quarter of the measured ordering temperature for 8 of 17, and was mostly too high."}, "notes": ["The couplings are from the energies of collinear orders, with the relaxed crystal held. 17 runs were made, in cells of up to 40 atoms. The k-meshes have 36 to 72 points.", "The magnons are from linear spin-wave theory without anisotropy.", "The Curie–Weiss temperature is much rougher than an ordering temperature, and can have the wrong sign where couplings compete.", "A coupling's neighbours are the number of such pairs that an atom of its first site has, on average.", "With the same couplings, quantum spins S would have mean-field and Curie–Weiss temperatures (S + 1)/S times as large as these classical ones.", "The values leave out spin–orbit coupling.", "The remaining notes are on the crystal's structure and ground state.", "The magnetic orders were compared without spin–orbit coupling, which is strong on Ir, and can change which is lowest.", "r²SCAN can choose the wrong magnetic order, or give one to a crystal that really has none."], "caution": "Some of these results are doubtful; see the notes after them.", "structure": {"cell": {"a": 5.643, "b": 6.397, "c": 9.87, "beta": 123.76}, "sites": [["Sr", "2a", 0, 0, 0], ["Bi", "4e", 0.2244, 0.0568, 0.7179], ["Ir", "2d", 0.5, 0, 0.5], ["O", "4e", 0.1673, 0.0954, 0.2843], ["O", "4e", 0.1916, 0.6494, 0.0125], ["O", "4e", 0.4109, 0.2315, 0.6014]], "relaxed_in": "r²SCAN", "starting_structure": "a calculated one from the Alexandria database"}, "values": {"neel_temperature_K": 17, "mean_field_temperature_K": 24, "curie_weiss_temperature_K": 7.0, "model_keeps_the_order": true, "magnon_bandwidth_meV": 20, "fastest_magnon_speed_km_per_s": 5.2, "slowest_magnon_speed_km_per_s": 2.6, "mean_spins_with_what_they_induce_μB": {"Ir": 1.0}, "chief_couplings": [{"pair": "Ir–Ir", "distance_Å": 5.64, "neighbours": 2, "spins": "opposed", "J_meV": 0.97}, {"pair": "Ir–Ir", "distance_Å": 5.88, "neighbours": 4, "spins": "parallel", "J_meV": 1.0}, {"pair": "Ir–Ir", "distance_Å": 5.96, "neighbours": 4, "spins": "opposed", "J_meV": -0.5}, {"pair": "Ir–Ir", "distance_Å": 8.21, "neighbours": 2, "spins": "opposed", "J_meV": -0.21}, {"pair": "Ir–Ir", "distance_Å": 8.53, "neighbours": 2, "spins": "opposed", "J_meV": -0.85}]}, "ground_state": {"method": "r²SCAN", "program": "dft", "energy_above_hull_meV_per_atom": 65, "magnetic_order": "antiferromagnetic"}, "notes_on_the_results": {"notes": ["They are fitted to E = −Σ J e·e over pairs of unit vectors, so a positive J favours parallel spins. There are 6 couplings, out to 8.5 Å, which take in those of longer bonds. Of the couplings, 1 is too small to tell from none, and taken as none. The fit has no separate term for one bond within that reach, at 8.53 Å, so its coupling is either missing or taken in by others. The fit misses the energies by 0.13 meV per spin, where those energies span 6.0 meV per spin. So large a misfit could hide weak couplings that matter, so the results are rough.", "All of one atom's couplings add up to: Ir +6.16 meV. In such a sum each counts as positive where it favours this order. In the model, parallel spins lie 2.2 meV per spin above this order, with the structure held.", "In the model this order is stable against every small turn, so no spiral, canting or other order lies lower.", "The remaining notes are on the crystal's structure and ground state.", "The ground state's band edges weren't searched for again with spin–orbit coupling, so its gap with that may be too wide.", "Without a U, the gap in r²SCAN of a compound with moments on an open d shell can be several times too narrow."]}, "run_times": {"this_property": ["r²SCAN single point, 17 runs (spin-polarised): from 12 s (20 atoms, 72 k-points) to 37 s (40 atoms, 40 k-points) on 16 vCPUs (AMD EPYC), summing to 6.8 min.", "UppASD, classical Heisenberg Monte Carlo temperature scan with the model's ground state and spin waves (4 spins and 28 couplings per cell, supercells of some thousands of spins): 32 s on 16 vCPUs (AMD EPYC).", "Together these used 2.0 vCPU-hours."]}}